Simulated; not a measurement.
{"formula": "CaSO4", "space_group": "Cmcm", "property": "elastic stiffness", "method": {"name": "r²SCAN, from the stresses under strains of about 1% with the atoms relaxed, at 0 K", "program": "dft", "known_error": "In our tests of r²SCAN on semiconductors and insulators without moments, the bulk modulus was typically 6% from the measured one (167 crystals), and the shear modulus 4%, mostly too high (57)."}, "notes": ["The constants are the independent ones, in Voigt's notation, with x along a and y in the plane of a and b.", "The first three moduli are a polycrystal's, as Hill's means of Reuss's and Voigt's bounds, and they give the sound speeds and the Debye temperature. The hydrostatic bulk modulus is a single crystal's, in the limit of zero pressure. The minimum conductivity is Cahill's estimate of what vibrations alone would carry in the same solid fully disordered, at high temperature, and isn't the crystal's.", "An elastically stable crystal can still have unstable vibrations.", "The remaining notes are on the crystal's structure and ground state.", "The gap in r²SCAN is typically 20 to 30% too narrow, by our tests."], "caution": "Some of these results are doubtful; see the notes after them.", "values": {"bulk_modulus_GPa": 68.8, "shear_modulus_GPa": 33.7, "young_modulus_GPa": 86.8, "poisson_ratio": 0.29, "elastically_stable": true, "elastic_constants_GPa": {"C11": 137, "C12": 36.9, "C13": 12.9, "C22": 146, "C23": 36.0, "C33": 167, "C44": 41.1, "C55": 10.1, "C66": 31.5}, "density_g_per_cm3": 2.97, "hydrostatic_bulk_modulus_GPa": 68.5, "bulk_modulus_bounds_GPa": [68.5, 69.1], "shear_modulus_bounds_GPa": [26.5, 40.9], "universal_anisotropy_index": 2.7, "bulk_over_shear_modulus": 2.04, "young_moduli_along_x_y_z_GPa": [128, 130, 158], "linear_compressibilities_along_x_y_z_per_TPa": [5.71, 4.26, 4.62], "longitudinal_sound_speed_km_per_s": 6.19, "transverse_sound_speed_km_per_s": 3.37, "mean_sound_speed_km_per_s": 3.76, "debye_temperature_K": 479, "minimum_lattice_thermal_conductivity_W_per_m_K": 1.3}, "measured": ["The measured bulk modulus is 54.9 GPa (quoted by Schmitt, Treatise on Geophysics, 2015).", "The measured isotropic shear modulus is 29.3 GPa (quoted by Schmitt, Treatise on Geophysics, 2015).", "The measured isotropic Poisson's ratio is 0.273 (assessed by Schmitt, Treatise on Geophysics, 2015).", "The measured longitudinal speed of sound is 5.63 km/s, from the bulk and shear moduli (assessed by Schmitt, Treatise on Geophysics, 2015).", "The measured transverse speed of sound is 3.15 km/s, from the bulk and shear moduli (assessed by Schmitt, Treatise on Geophysics, 2015).", "Crystals usually soften as they warm, so a modulus that is measured at room temperature tends to lie below the true one at 0 K.", "Measured: Poisson's ratio 0.28 (anhydrite, isotropic polycrystal average).", "Measured: Young's modulus 79 GPa (anhydrite).", "Measured: Young's modulus 87 GPa (anhydrite).", "Measured: bulk modulus 54 GPa (anhydrite).", "Measured: bulk modulus 56 GPa (anhydrite).", "Measured: bulk modulus 56.1 GPa (anhydrite, adiabatic).", "Measured: density 3 g/cm³ (anhydrite, from specific gravity).", "Measured: density 2.98 g/cm³ (anhydrite, specific gravity).", "Measured: density 2.963 g/cm³ (anhydrite, calculated from X-ray cell).", "Measured: longitudinal speed of sound 6.15 km/s (anhydrite).", "Measured: longitudinal speed of sound 6.09 km/s (anhydrite, polycrystal, pore-free evaporite rock, mean value).", "Measured: shear modulus 29.3 GPa (anhydrite, 298 K, Voigt-Reuss-Hill average).", "Measured: shear modulus 29.1 GPa (anhydrite).", "Measured: shear modulus 33.6 GPa (anhydrite).", "Measured: transverse speed of sound 3.37 km/s (anhydrite, isotropic polycrystalline average).", "Measured: transverse speed of sound 3.4 km/s (anhydrite).", "Measured: transverse speed of sound 3.13 km/s (anhydrite, isotropic polycrystal average)."], "structure": {"cell": {"a": 7.005, "b": 6.204, "c": 7.012}, "sites": [["Ca", "4c", 0, 0.1494, 0.25], ["S", "4c", 0, 0.6531, 0.25], ["O", "8f", 0, 0.2037, 0.5812], ["O", "8g", 0.1702, 0.5121, 0.25]], "relaxed_in": "r²SCAN", "starting_structure": "a measured one from the Crystallography Open Database"}, "ground_state": {"method": "r²SCAN", "program": "dft", "energy_above_hull_meV_per_atom": 0, "magnetic_order": "none"}, "notes_on_the_results": {"notes": ["The crystal is so anisotropic that its polycrystal's shear modulus, and what follows from that, is only a rough guide."]}, "run_times": {"this_property": ["r²SCAN relaxation in a fixed cell for the elastic constants, 6 runs (12 atoms, 108 k-points): from 10 s to 29 s (both of those: 6 steps) on 16 vCPUs, summing to 1.9 min.", "r²SCAN relaxation in a fixed cell for the elastic constants (12 atoms, 108 k-points, 4 steps): 14 s on 4 vCPUs (AMD EPYC).", "Together these used 32 vCPU-minutes."]}}